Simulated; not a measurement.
{"formula": "MgBr2·4H2O", "space_group": "P2_1/c", "property": "band gap", "method": {"name": "HSE06, without phonons or spin–orbit coupling, but for the values that name the coupling", "program": "dft", "known_error": "In our tests on crystals of molecules or rare-gas atoms, HSE06's gap was 2 to 4.6 eV narrower than our G₀W₀'s and 3.8 narrower than one measured band gap, though 0.3 above one edge of absorption."}, "notes": ["The change that spin–orbit coupling makes to the gap is from HSE06 made self-consistent with it."], "values": {"band_gap_eV": 5.89, "gap_type": "direct", "valence_top_at": "Γ", "conduction_bottom_at": "Γ", "least_direct_gap_eV": 5.89, "band_gap_with_spin_orbit_eV": 5.78, "least_direct_gap_with_spin_orbit_eV": 5.78}, "structure": {"cell": {"a": 6.137, "b": 7.035, "c": 8.51, "beta": 110.11}, "sites": [["Mg", "2a", 0, 0, 0], ["O", "4e", 0.0016, 0.0008, 0.2412], ["O", "4e", 0.2386, 0.2132, 0.059], ["H", "4e", 0.1077, 0.5653, 0.2164], ["H", "4e", 0.1102, 0.5654, 0.837], ["H", "4e", 0.3401, 0.2308, 0.9937], ["H", "4e", 0.3435, 0.2252, 0.1743], ["Br", "4e", 0.3336, 0.7279, 0.0828]], "relaxed_in": "r²SCAN+rVV10", "starting_structure": "a guess, made by putting other elements into another crystal's structure, and relaxing or resizing it with learned potentials"}, "ground_state": {"method": "r²SCAN+rVV10", "program": "dft", "energy_above_hull_meV_per_atom": 0, "band_gap_eV": 5.13, "magnetic_order": "none"}, "run_times": {"this_property": ["HSE06 single point with band energies, 2 runs (30 atoms, bands at 6 k-points): 14 s (12 k-points) and 18 s (20 k-points) on 16 vCPUs (Intel Xeon).", "r²SCAN+SOC single point with band energies (30 atoms, 24 k-points, with a search for the band edges over many further k-points): 17 s on 16 vCPUs (Intel Xeon).", "HSE06+SOC single point (30 atoms, 12 k-points): 61 s on 16 vCPUs (Intel Xeon).", "r²SCAN single point (30 atoms, 24 k-points): 12 s on 4 vCPUs (Intel Xeon).", "r²SCAN single point (30 atoms, 120 k-points): 10 s on 16 vCPUs (Intel Xeon).", "r²SCAN single point with band energies (30 atoms, 24 k-points, bands at 84 k-points): 11 s on 16 vCPUs (Intel Xeon).", "r²SCAN single point with band energies (30 atoms, 24 k-points, bands at 5 k-points): 19 s on 4 vCPUs (Intel Xeon).", "Together these used 37 vCPU-minutes."]}}